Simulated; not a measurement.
{"formula": "C6H10CoN2O8", "space_group": "C2/c", "property": "band gap", "method": {"name": "HSE06, without phonons or spin–orbit coupling", "program": "dft", "known_error": "In our tests on 44 magnetic insulators of 3d metals, HSE06 missed the measured gap, mostly an edge of absorption, by 0.7 eV on average, and was usually too wide."}, "notes": ["Excitations within a partly filled d shell can absorb light far below this gap.", "Coordinates of k are in the reciprocal axes of the conventional cell.", "The remaining notes are on the crystal's structure and ground state.", "r²SCAN+U+rVV10 can choose the wrong magnetic order, or give one to a crystal that really has none."], "caution": "The crystal's structure or ground state is in some doubt; see the notes after the results.", "structure": {"cell": {"a": 12.455, "b": 7.252, "c": 11.706, "beta": 110.86}, "sites": [["N", "8f", 0.0905, 0.2047, 0.8584], ["H", "8f", 0.0905, 0.0801, 0.3435], ["H", "8f", 0.1087, 0.2359, 0.1229], ["H", "8f", 0.1799, 0.2993, 0.5812], ["H", "8f", 0.1842, 0.0933, 0.6274], ["H", "8f", 0.2337, 0.2152, 0.2192], ["Co", "4c", 0.25, 0.25, 0], ["C", "8f", 0.042, 0.3641, 0.8084], ["C", "8f", 0.0488, 0.047, 0.8027], ["C", "8f", 0.0795, 0.4722, 0.3931], ["O", "8f", 0.014, 0.3395, 0.3791], ["O", "8f", 0.1764, 0.4896, 0.4798], ["O", "8f", 0.1829, 0.1775, 0.1346], ["O", "8f", 0.1808, 0.2216, 0.6499]], "relaxed_in": "r²SCAN+U+rVV10 (U = 2.3 eV on Co)", "starting_structure": "a measured one from the Crystallography Open Database"}, "values": {"band_gap_eV": 3.59, "gap_type": "indirect", "valence_top_at": "zone-boundary point k = (0.5, 0.5, −0.5)", "conduction_bottom_at": "Γ", "least_direct_gap_eV": 3.65, "least_direct_gap_at": "Γ", "sizes_of_the_largest_moments_within_atomic_spheres_μB": {"Co": 2.63}}, "ground_state": {"method": "r²SCAN+U+rVV10", "program": "dft", "energy_above_hull_meV_per_atom": 141, "band_gap_eV": 2.46, "magnetic_order": "antiferromagnetic", "kind_of_order_is_decided_in_this_method": false}, "notes_on_the_results": {"notes": ["The remaining notes are on the crystal's structure and ground state.", "The magnetic order is undecided, since the lowest states are too close to rank with confidence.", "The gap depends on the order: in r²SCAN+U+rVV10 and on the same k-points, another state, with a net moment of 3.0 μB per formula unit, has a gap that is 0.11 eV narrower."]}, "run_times": {"this_property": ["HSE06 single point with band energies (54 atoms, 18 k-points, bands at 5 k-points, spin-polarised): 2.7 min on 16 vCPUs (AMD EPYC)."]}}